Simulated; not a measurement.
{"formula": "TlLa(SO3)2", "space_group": "C2/c", "property": "Bader charges", "method": {"name": "r²SCAN, with Bader's analysis of the density", "program": "our DFT code", "known_error": "In our tests on over 100 crystals, our DFT code's and VASP's mean charges of an element differed by 0.01 e in the median, and by about 0.3 e at most, in perchlorates, where our DFT code's match a calculation with all the electrons."}, "notes": ["A Bader charge is not an oxidation state: in a salt it's usually smaller, and in an alloy it also counts how the atoms share the space.", "Our own script averages the atoms' charges, and gives any maximum of the density on a bond between two like atoms of a non-metal or metalloid to those atoms.", "The values leave out spin–orbit coupling.", "The remaining notes are on the crystal's structure and ground state.", "The gap in r²SCAN is typically 20 to 30% too narrow, by our tests.", "With spin–orbit coupling a gap in r²SCAN is usually too narrow, so it needn't be nearer the real one than the gap without."], "structure": {"cell": {"a": 9.139, "b": 10.106, "c": 8.314, "beta": 116.07}, "sites": [["Tl", "4e", 0, 0.1432, 0.25], ["La", "4e", 0, 0.55, 0.25], ["S", "8f", 0.2118, 0.1253, 0.7712], ["O", "8f", 0.1127, 0.3976, 0.0773], ["O", "8f", 0.189, 0.2743, 0.7599], ["O", "8f", 0.2374, 0.0836, 0.6083]], "relaxed_in": "r²SCAN", "starting_structure": "a calculated one from the Alexandria database"}, "values": {"mean_charges_e": {"Tl": 0.8, "La": 2.31, "S": 2.61, "O": -1.39}, "mean_basin_volumes_Å3": {"Tl": 30.9, "La": 18.3, "S": 12.4, "O": 16.3}}, "ground_state": {"method": "r²SCAN", "program": "our DFT code", "energy_above_hull_meV_per_atom": 100, "magnetic_order": "none"}, "run_times": {"this_property": ["Our DFT code, r²SCAN single point with Bader charges (20 atoms, 128 k-points): 16 s on 16 vCPUs (Intel Xeon)."]}}